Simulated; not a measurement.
{"formula": "TaNi2Pt5", "space_group": "Pbam", "property": "relaxed structure and formation energy", "method": {"name": "r²SCAN", "program": "our DFT code", "known_error": "On magnetic metals in our tests, it missed measured formation enthalpies by 0.08 eV per atom and volumes by 2% on average. Its competing phases and elements may have used any of our builds. Put on one zero, their energies agreed within 0.13 meV per atom in nine of ten, but about one magnetic run in fifty ended in another state."}, "notes": ["A learned potential took the relaxation's first steps, and DFT finished it. No distortion of lower symmetry was looked for, except any that an order of spins or orbitals brings, so the crystal may be unstable against one.", "The values with spin–orbit coupling rest on a further run, with no atom moved and the spins started along c. All the others leave it out. In our tests on six compounds, our DFT code and VASP differed by 0.01 eV per atom on average in the coupling's effect on the formation energy.", "The hull is built from a list of measured and predicted phases of these elements, in the same method. Most of those were relaxed by a learned potential and then loosely by DFT, which in a few left the potential's cell as it was.", "In our tests the cohesive energies of 22 transition metals missed by 0.4 eV per atom on average, and a compound carries its elements' errors in proportion.", "The states at the Fermi level are averaged over about 0.1 eV.", "A label such as Pt1 counts that element's sites, in the structure's order.", "The formation energy is relative to bcc Ta, ferromagnetic fcc Ni and fcc Pt.", "Our list of phases has no other structure of this formula, so none was compared.", "r²SCAN can give a metal moments that are too large, or that the real one lacks, and can choose the wrong order."], "values": {"formation_energy_eV_per_atom": -0.395, "energy_above_hull_meV_per_atom": 58, "cohesive_energy_eV_per_atom": 6.1, "band_gap_eV": 0.0, "states_at_fermi_level_per_eV_per_atom": 0.69, "unenhanced_sommerfeld_coefficient_mJ_per_K2_per_mol_of_atoms": 1.64, "density_g_per_cm3": 18.32, "volume_Å3_per_atom": 14.43, "magnetic_order": "antiferromagnetic", "kind_of_order_is_decided_in_this_method": true, "net_moment_μB_per_formula_unit": 0.0, "formation_energy_with_spin_orbit_eV_per_atom": -0.383, "band_gap_with_spin_orbit_eV": 0.0, "states_at_fermi_level_with_spin_orbit_per_eV_per_atom": 0.72, "dimensions_of_bonding": 3, "is_polar": false, "nearest_neighbours_Å": {"Ta–Pt": 2.65, "Ni–Pt": 2.67}, "neighbours": {"Ta": "8 Pt (2 at 2.65, 4 at 2.69 and 2 at 2.73 Å) and 4 Ni at 2.74 Å [cuboctahedron]", "Ni": "10 Pt at 2.67 to 2.82 Å and 2 Ta at 2.74 Å [cuboctahedron]", "Pt1": "4 Ni at 2.71 Å, 6 Pt (4 at 2.71 and 2 at 2.84 Å) and 2 Ta at 2.73 Å [cuboctahedron]", "Pt2": "1 Ta at 2.65 Å, 4 Ni (2 at 2.67 and 2 at 2.81 Å) and 7 Pt at 2.73 to 2.84 Å [cuboctahedron]", "Pt3": "4 Ni (1 at 2.67, 2 at 2.73 and 1 at 2.82 Å), 2 Ta at 2.69 Å and 6 Pt (2 at 2.71, 2 at 2.73 and 2 at 2.79 Å) [cuboctahedron]"}, "shortest_distances_of_other_pairs_Å": {"Ni–Ni": 3.82, "Ta–Ta": 3.85}, "lowest_mixture_of_other_formulas": [{"formula": "TaNiPt4", "space_group": "Cmmm", "share_of_atoms": 0.75, "formation_energy_eV_per_atom": -0.56, "structure_is_by_analogy": true}, {"formula": "NiPt", "space_group": "P4/mmm", "share_of_atoms": 0.25, "formation_energy_eV_per_atom": -0.132, "structure_is_from": "the Materials Project"}], "energy_above_that_mixture_meV_per_atom": 58}, "structure": {"cell": {"a": 5.46, "b": 10.981, "c": 3.85}, "sites": [["Ta", "2a", 0, 0, 0], ["Ni", "4h", 0.2453, 0.3761, 0.5], ["Pt", "2c", 0, 0.5, 0], ["Pt", "4g", 0.0124, 0.7588, 0], ["Pt", "4h", 0.2456, 0.1196, 0.5]], "relaxed_in": "r²SCAN", "before_relaxation": {"source": "a calculated one from the Alexandria database", "space_group": "Pbam", "cell": {"a": 5.528, "b": 11.085, "c": 3.867}, "sites": [["Ta", "2a", 0, 0, 0], ["Ni", "4h", 0.2488, 0.3764, 0.5], ["Pt", "2c", 0, 0.5, 0], ["Pt", "4g", 0.0075, 0.7581, 0], ["Pt", "4h", 0.2474, 0.12, 0.5]]}}, "run_times": {"relaxation_and_ground_state": ["The learned potential PET-OMat, first guess at the structure, which DFT may not use (16 atoms): 7 s on 4 vCPUs (Intel Xeon).", "Our DFT code, r²SCAN single point, 2 runs (16 atoms): 34 s (210 k-points, light settings) and 41 s (48 k-points, spin-polarised) on 4 vCPUs (Intel Xeon).", "Our DFT code, r²SCAN single point, 13 runs (spin-polarised): from 8 s (16 atoms, 216 k-points, light settings) to 2.4 min (32 atoms, 96 k-points, light settings) on 16 vCPUs, summing to 11 min.", "Our DFT code, r²SCAN relaxation, 2 runs (16 atoms, spin-polarised, 4 steps): 43 s (180 k-points) and 68 s (420 k-points) on 16 vCPUs (Intel Xeon).", "Our DFT code, r²SCAN single point, 4 runs (spin-polarised, light settings): from 2.3 min (32 atoms, 108 k-points) to 5.2 min (16 atoms, 210 k-points) on 16 vCPUs, summing to 14 min.", "Our DFT code, r²SCAN single point with band energies (32 atoms, 210 k-points, bands at 126 k-points, spin-polarised): 3.6 min on 16 vCPUs (Intel Xeon).", "Our DFT code, r²SCAN single point with density of states (32 atoms, 54 k-points, 432-point k-mesh for the density of states, spin-polarised): 1.8 min on 16 vCPUs (Intel Xeon).", "Our DFT code, r²SCAN+SOC single point with density of states (32 atoms, 54 k-points, 432-point k-mesh for the density of states): 7.0 min on 16 vCPUs (Intel Xeon).", "Together these used 11 vCPU-hours."]}}